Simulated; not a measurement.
{"material": "amorphous SiO₂/largely crystalline HfO₂ with an oxide layer of 75% Al and 25% Pb", "family": "dipole layers between amorphous silica and largely crystalline hafnia", "design": {"dopant": "Pb", "codopant": "Al", "share": 75}, "added_cations_1e14_per_cm2": {"Al": 5.44, "Pb": 1.81}, "method": "Learned potentials made this structure. NEP89 quenched the two films, and PET-MAD relaxed them, and then, with every mass set to 25 u, melted the middle of the stack at 5000 K, held it at 3200 K for 4.5 ps, cooled it to 1400 K in 9 ps and then to 100 K, and relaxed it. r²SCAN at 500 eV (PAW, Γ point, dipole correction) then relaxed it for up to 12 steps, towards 0.12 eV/Å. Atoms tagged 0 stayed where the potentials put them, and those tagged 2 moved as one body. The undoped stacks' and crystalline oxides' values were calculated beforehand in the DFT code, with the same PAW files. A threshold shift is the vacuum step of a blank, which is the same stack with a layer of HfO₂, less this stack's.", "check_against_measurements": "This method missed its check: for six elements, differences between mean shifts were 0.32 V off, where 0.25 was allowed and predicting no change gives 0.44. That supports a large change's direction, and not its size. The other quantities are unchecked. Measured with Al alone, in other stacks: +40 mV for each 10¹⁴/cm² (Suarez-Segovia et al., IEEE Electron Device Letters), and +0.12 V for 0.56 nm of its oxide (Zheng et al., IEEE Transactions on Electron Devices, 2022). No measured shift was compared for Pb.", "limits": "There is no silicon channel, gate metal or fixed charge, and the layer was put at the interface by hand. The potentials have no explicit long-range electrostatics. PET-MAD's energies favour large dipoles more than r²SCAN's do, so it probably exaggerates differences between layers. The slab's free faces can set its gap. The melt's height is fixed by an assumed volume for each oxide, which the added thickness mostly repeats.", "note": "This is one small glass. Its step scatters from glass to glass by 0.6 to 1.2 V, depending on the layer, so only the mean of many is a prediction. A state's shares are as the DFT code divides it among the atoms, and another division would give other shares.", "zero_of_the_shifts": "The blank only adds HfO₂ to HfO₂, which should shift nothing, yet its vacuum step lies 0.26 ± 0.05 V from that of the stack with no layer, for an unknown cause. So the zero of these shifts is unsure by about that much, and those from the blank were mostly more negative than the measured ones. This layer's mean shift is negative from the blank and positive from the stack with no layer, so the calculation doesn't show which way it moves a threshold.", "threshold_shift_of_all_cells_V": {"mean": -0.208, "standard_error": 0.081, "cells": 128, "mean_from_the_stack_with_no_layer": 0.057}, "r2SCAN": {"vacuum_step_hafnia_less_silica_eV": -0.772, "slab_gap_eV": 3.731, "highest_filled_state_shares": {"O": 0.96, "Si": 0.0, "Hf": 0.04, "Al": 0.01, "Pb": 0.0}, "lowest_empty_state_shares": {"O": 0.41, "Si": 0.01, "Hf": 0.4, "Al": 0.02, "Pb": 0.15}, "threshold_shift_V": -0.82, "largest_force_left_eV_per_angstrom": 2.082, "dopants": {"Al": {"effective_coordination_number": 4.23, "oxygen_bond_angstrom": 1.815, "share_of_its_oxygens_on_Si": 0.26, "share_of_its_oxygens_on_Hf": 0.74}, "Pb": {"effective_coordination_number": 3.66, "oxygen_bond_angstrom": 2.431, "share_of_its_oxygens_on_Si": 0.38, "share_of_its_oxygens_on_Hf": 0.5}}, "Si_O_Si_bridges": 44, "oxygens_on_one_Si": 8, "O_O_bonds": 0}, "structure_from_the_learned_potentials": {"cell_angstrom": [10.5, 10.5, 29.0], "elements": "O O O Si O O Si O O Si Si Si O O Si Si O Si O Si O Si Si Si O O Si O Si O O O Si Si O O Si O O Si O O Si O O O O O O O O O O Si O Si Si O O Si O O O O O O O O Si O O O O O O O Hf Hf Hf Hf Hf Hf O Hf O Hf O O O O Hf O Hf O O O Hf O O Hf O O O O O O Hf Hf O O O O Hf Hf O O O O O O O O O O Hf O O O O O Hf Hf Hf Hf O Hf O Hf O O O O O Hf O O O O O Al O O Pb Al O Al O O Al Al Pb Al O", "tags": "1001000010000011101111011111001000101000010000101111001100011000011101012112222121111112122211222211221111112121212121112122212122112222121212211111111111111111111", "positions_angstrom": [[0.945, 0.148, 12.762], [1.394, 6.51, 7.563], [8.62, 4.161, 5.306], [0.62, 6.808, 11.286], [8.257, 10.079, 8.845], [5.277, 7.773, 5.777], [3.845, 8.242, 6.345], [9.301, 0.424, 6.744], [4.92, 8.204, 10.37], [4.896, 7.31, 9.056], [1.675, 0.043, 8.931], [8.517, 4.153, 8.434], [9.757, 8.275, 7.477], [2.667, 0.768, 7.894], [8.084, 10.014, 10.501], [7.141, 2.458, 11.118], [8.59, 3.224, 11.454], [6.628, 7.547, 6.631], [4.098, 5.907, 9.471], [2.432, 0.023, 12.063], [4.025, 2.085, 9.999], [6.072, 4.853, 12.57], [4.367, 3.67, 6.348], [5.076, 6.737, 14.416], [9.542, 10.076, 11.212], [10.17, 5.493, 11.73], [8.728, 4.88, 11.302], [0.28, 8.051, 12.299], [2.022, 5.938, 6.18], [6.277, 7.185, 8.198], [6.154, 3.256, 12.198], [3.202, 4.806, 6.214], [3.911, 0.792, 6.884], [8.727, 9.536, 7.395], [6.502, 2.768, 9.664], [3.847, 7.892, 7.949], [10.179, 9.575, 12.63], [3.892, 2.138, 5.926], [4.679, 3.568, 7.938], [0.535, 7.675, 8.284], [0.061, 2.708, 6.474], [5.147, 5.95, 11.692], [7.195, 4.681, 5.976], [7.486, 8.92, 6.563], [1.434, 8.998, 8.527], [0.747, 5.16, 5.464], [9.337, 9.815, 13.97], [3.81, 9.864, 6.103], [0.154, 7.131, 9.778], [7.38, 8.713, 11.114], [5.722, 7.833, 13.405], [3.185, 1.477, 12.366], [7.202, 4.192, 7.514], [10.064, 4.243, 6.125], [3.537, 4.109, 11.535], [3.629, 5.622, 10.986], [5.148, 2.332, 8.866], [7.341, 6.294, 5.915], [0.371, 0.977, 8.73], [3.003, 2.615, 11.132], [2.239, 10.425, 10.458], [2.702, 7.331, 5.591], [9.688, 4.899, 7.577], [8.979, 2.593, 8.55], [5.714, 4.137, 5.498], [2.218, 6.382, 11.368], [1.441, 2.736, 10.901], [8.354, 5.068, 9.757], [9.943, 1.676, 7.599], [1.22, 7.887, 15.08], [5.21, 1.019, 7.88], [3.119, 9.32, 12.856], [10.075, 0.887, 23.694], [10.241, 2.073, 19.84], [9.749, 10.098, 16.947], [1.326, 3.28, 21.678], [3.078, 4.697, 22.16], [1.326, 2.035, 23.266], [8.332, 7.279, 23.27], [7.029, 7.413, 17.134], [6.578, 4.698, 22.159], [8.493, 3.228, 19.436], [3.065, 7.246, 19.666], [8.375, 8.553, 19.604], [10.199, 1.729, 15.262], [1.482, 8.377, 19.608], [5.601, 6.989, 15.884], [8.337, 8.529, 21.687], [10.084, 4.73, 19.962], [1.327, 5.808, 21.879], [10.078, 9.943, 22.172], [1.329, 8.529, 21.686], [2.946, 0.239, 17.698], [3.03, 6.132, 16.917], [10.082, 8.576, 23.649], [3.077, 8.578, 23.642], [8.327, 2.032, 23.264], [3.075, 3.33, 23.635], [5.545, 5.172, 14.047], [1.72, 5.871, 15.599], [10.076, 3.328, 23.64], [4.826, 0.559, 21.876], [10.037, 9.812, 19.884], [0.192, 6.118, 16.831], [6.585, 9.44, 20.167], [5.446, 7.038, 18.644], [3.924, 5.687, 18.545], [4.968, 2.874, 19.437], [4.829, 5.812, 21.871], [8.741, 4.304, 17.859], [6.575, 3.329, 23.63], [2.974, 9.8, 20.004], [3.075, 9.946, 22.169], [1.242, 2.594, 16.223], [3.082, 6.135, 23.688], [8.647, 7.612, 16.08], [8.329, 0.556, 21.88], [1.048, 1.29, 17.891], [7.386, 9.226, 17.909], [3.047, 1.721, 16.234], [3.077, 0.889, 23.691], [1.637, 9.127, 17.755], [1.325, 0.557, 21.881], [4.824, 3.285, 21.676], [6.577, 9.946, 22.168], [8.063, 6.744, 18.78], [6.579, 6.135, 23.687], [7.331, 0.613, 15.866], [8.333, 3.28, 21.678], [8.33, 5.808, 21.876], [10.446, 8.217, 16.65], [4.752, 8.687, 19.546], [4.826, 2.035, 23.26], [4.83, 7.282, 23.266], [10.078, 6.133, 23.692], [10.079, 4.695, 22.164], [7.319, 0.862, 11.143], [1.329, 7.28, 23.271], [4.857, 4.099, 17.953], [6.58, 8.577, 23.64], [3.082, 4.431, 20.004], [4.828, 8.534, 21.684], [6.575, 0.889, 23.689], [1.497, 2.993, 19.469], [8.396, 1.346, 18.449], [1.366, 3.901, 17.706], [7.562, 5.486, 12.264], [1.49, 4.05, 14.788], [4.643, 9.754, 17.923], [9.68, 5.701, 18.414], [3.349, 9.764, 15.584], [5.863, 1.496, 18.439], [0.293, 2.666, 12.868], [7.061, 0.534, 17.611], [3.153, 1.835, 19.193], [5.962, 7.936, 11.715], [6.651, 3.976, 20.06], [3.438, 6.89, 14.334], [9.045, 0.372, 15.439], [10.028, 0.689, 18.607], [4.705, 0.851, 14.852], [2.776, 8.583, 14.449], [10.309, 7.496, 18.82]]}, "structure_after_r2SCAN": {"cell_angstrom": [10.5, 10.5, 29.0], "elements": "O O O Si O O Si O O Si Si Si O O Si Si O Si O Si O Si Si Si O O Si O Si O O O Si Si O O Si O O Si O O Si O O O O O O O O O O Si O Si Si O O Si O O O O O O O O Si O O O O O O O Hf Hf Hf Hf Hf Hf O Hf O Hf O O O O Hf O Hf O O O Hf O O Hf O O O O O O Hf Hf O O O O Hf Hf O O O O O O O O O O Hf O O O O O Hf Hf Hf Hf O Hf O Hf O O O O O Hf O O O O O Al O O Pb Al O Al O O Al Al Pb Al O", "tags": "1001000010000011101111011111001000101000010000101111001100011000011101012112222121111112122211222211221111112121212121112122212122112222121212211111111111111111111", "positions_angstrom": [[1.094, 0.074, 12.704], [1.394, 6.51, 7.563], [8.62, 4.161, 5.306], [0.746, 6.727, 11.248], [8.257, 10.079, 8.845], [5.277, 7.773, 5.777], [3.845, 8.242, 6.345], [9.301, 0.424, 6.744], [4.97, 8.164, 10.393], [4.896, 7.31, 9.056], [1.675, 0.043, 8.931], [8.517, 4.153, 8.434], [9.757, 8.275, 7.477], [2.667, 0.768, 7.894], [8.178, 9.955, 10.49], [7.25, 2.383, 11.048], [8.706, 3.136, 11.333], [6.628, 7.547, 6.631], [4.176, 5.875, 9.479], [2.591, -0.046, 12.024], [4.029, 2.108, 9.987], [6.284, 4.767, 12.515], [4.367, 3.67, 6.348], [5.509, 6.65, 14.368], [9.661, 9.993, 11.153], [10.335, 5.39, 11.66], [8.891, 4.783, 11.252], [0.433, 7.976, 12.236], [2.022, 5.938, 6.18], [6.277, 7.185, 8.198], [6.294, 3.184, 12.139], [3.202, 4.806, 6.214], [3.911, 0.792, 6.884], [8.727, 9.536, 7.395], [6.546, 2.689, 9.621], [3.847, 7.892, 7.949], [10.342, 9.485, 12.551], [3.892, 2.138, 5.926], [4.679, 3.568, 7.938], [0.535, 7.675, 8.284], [0.061, 2.708, 6.474], [5.325, 5.88, 11.67], [7.195, 4.681, 5.976], [7.486, 8.92, 6.563], [1.434, 8.998, 8.527], [0.747, 5.16, 5.464], [9.506, 9.682, 13.882], [3.81, 9.864, 6.103], [0.222, 7.079, 9.763], [7.5, 8.614, 11.03], [6.062, 7.804, 13.356], [3.368, 1.373, 12.346], [7.202, 4.192, 7.514], [10.064, 4.243, 6.125], [3.661, 4.07, 11.585], [3.761, 5.566, 11.007], [5.148, 2.332, 8.866], [7.341, 6.294, 5.915], [0.371, 0.977, 8.73], [3.083, 2.573, 11.219], [2.322, 10.392, 10.422], [2.702, 7.331, 5.591], [9.688, 4.899, 7.577], [8.979, 2.593, 8.55], [5.714, 4.137, 5.498], [2.345, 6.327, 11.362], [1.511, 2.679, 11.072], [8.396, 5.061, 9.749], [9.943, 1.676, 7.599], [1.714, 7.48, 14.853], [5.21, 1.019, 7.88], [3.291, 9.224, 12.777], [10.859, 0.393, 23.388], [10.92, 1.508, 19.515], [10.456, 9.542, 16.681], [2.109, 2.786, 21.372], [3.862, 4.204, 21.853], [2.109, 1.541, 22.959], [9.115, 6.786, 22.963], [7.755, 6.742, 16.863], [7.361, 4.205, 21.852], [9.003, 2.471, 19.13], [3.815, 6.76, 19.356], [9.176, 7.928, 19.31], [10.732, 1.319, 15.282], [2.218, 7.866, 19.308], [6.113, 6.929, 15.788], [9.121, 8.035, 21.38], [10.902, 4.116, 19.683], [2.111, 5.314, 21.572], [10.862, 9.45, 21.866], [2.113, 8.035, 21.379], [3.687, -0.241, 17.449], [3.749, 5.45, 16.465], [10.865, 8.082, 23.342], [3.861, 8.084, 23.336], [9.11, 1.539, 22.958], [3.859, 2.836, 23.328], [5.929, 5.08, 14.028], [2.31, 5.402, 15.256], [10.86, 2.835, 23.333], [5.61, 0.065, 21.569], [10.831, 9.231, 19.597], [0.871, 5.55, 16.579], [7.385, 8.978, 19.838], [6.144, 6.588, 18.371], [4.59, 5.234, 18.18], [5.676, 2.587, 19.258], [5.612, 5.318, 21.564], [9.444, 3.613, 17.638], [7.358, 2.835, 23.323], [3.778, 9.307, 19.629], [3.859, 9.452, 21.862], [1.971, 2.068, 15.988], [3.866, 5.641, 23.381], [9.312, 6.998, 15.741], [9.113, 0.062, 21.573], [1.824, 0.724, 17.645], [8.148, 8.515, 17.638], [3.781, 1.197, 15.974], [3.86, 0.395, 23.384], [2.378, 8.594, 17.472], [2.108, 0.063, 21.574], [5.608, 2.792, 21.369], [7.36, 9.453, 21.861], [8.827, 6.114, 18.504], [7.362, 5.642, 23.38], [7.732, 0.136, 15.91], [9.116, 2.786, 21.371], [9.113, 5.315, 21.569], [11.042, 7.652, 16.454], [5.558, 8.237, 19.275], [5.609, 1.541, 22.953], [5.614, 6.788, 22.959], [10.861, 5.64, 23.385], [10.862, 4.201, 21.857], [7.415, 0.788, 11.146], [2.112, 6.787, 22.964], [5.723, 3.753, 17.681], [7.363, 8.084, 23.333], [3.844, 3.964, 19.679], [5.612, 8.04, 21.377], [7.358, 0.395, 23.382], [2.164, 2.482, 19.212], [9.118, 0.573, 18.118], [2.09, 3.366, 17.438], [7.756, 5.405, 12.22], [2.018, 3.553, 14.519], [5.749, 9.715, 17.786], [10.394, 5.022, 18.196], [4.105, 9.195, 15.504], [7.076, 1.304, 18.834], [0.328, 2.488, 13.015], [7.425, -0.163, 17.702], [3.962, 1.413, 18.88], [6.107, 7.826, 11.641], [7.399, 3.695, 19.828], [3.89, 6.657, 14.107], [9.493, 0.009, 15.489], [10.775, 0.093, 18.33], [5.657, 0.144, 14.67], [3.204, 8.316, 14.298], [11.06, 6.904, 18.6]]}, "run_times": ["melt and quench of 2 cells with the learned potential PET-MAD, 64 runs (163 atoms): 2,264 to 5,360 s each on 4 vCPUs (AMD EPYC, Intel Xeon).", "r²SCAN relaxation, 128 runs (163 atoms): 98 to 851 s each on 16 vCPUs (AMD EPYC, Intel Xeon).", "HSE06 single point, 4 runs (163 atoms): 408 to 839 s each on 16 vCPUs (AMD EPYC, Intel Xeon)."]}